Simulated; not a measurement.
{"formula": "NiPt3Si4", "space_group": "P2_1/m", "property": "Raman spectrum", "method": {"name": "harmonic modes at Γ, from force constants by perturbation theory in r²SCAN", "program": "The DFT code, with our own scripts for the modes and their symmetries", "known_error": "In our tests on 8 metals, half of 23 measured Raman lines were met within 2.1%, but three were 13 to 15% off."}, "notes": ["Only a few kinds of bond are examined in naming a mode's motion, so it may also stretch others.", "The lines' areas aren't calculated.", "The k-points can move a metal's low modes far: in our tests a denser mesh raised one by half in one metal, and made a large imaginary one real in another.", "The values leave out spin–orbit coupling."], "caution": "Some of these results are doubtful; see the notes after them.", "structure": {"cell": {"a": 5.475, "b": 3.542, "c": 11.809, "beta": 90.08}, "sites": [["Ni", "2e", 0.002, 0.25, 0.3491], ["Pt", "2e", 0.5013, 0.25, 0.9006], ["Pt", "2e", 0.503, 0.25, 0.4035], ["Pt", "2e", 0.9995, 0.25, 0.841], ["Si", "2e", 0.306, 0.25, 0.7001], ["Si", "2e", 0.3152, 0.25, 0.217], ["Si", "2e", 0.82, 0.25, 0.0419], ["Si", "2e", 0.8422, 0.25, 0.5395]], "relaxed_in": "r²SCAN", "starting_structure": "an ordered model of a disordered alloy, made by putting other elements into a structure from the Materials Project or the Crystallography Open Database and relaxing it with the learned potential PET-OMat"}, "values": {"lines_allowed_by_symmetry": 24, "strongest_line_cm-1": null, "strongest_line_percent_of_area": null, "strongest_line_efficiency_1e-9_per_cm_per_sr": null, "total_efficiency_1e-9_per_cm_per_sr": null, "lines": [{"frequency_cm-1": 50, "symmetry": "Bg", "kinetic_energy_and_motion": "Pt 86%"}, {"frequency_cm-1": 73, "symmetry": "Ag", "kinetic_energy_and_motion": "Pt 90%"}, {"frequency_cm-1": 87, "symmetry": "Bg", "kinetic_energy_and_motion": "Pt 94%"}, {"frequency_cm-1": 91, "symmetry": "Bg", "kinetic_energy_and_motion": "Pt 89%"}, {"frequency_cm-1": 102, "symmetry": "Ag", "kinetic_energy_and_motion": "Pt 88%"}, {"frequency_cm-1": 115, "symmetry": "Ag", "kinetic_energy_and_motion": "Pt 94%"}, {"frequency_cm-1": 123, "symmetry": "Bg", "kinetic_energy_and_motion": "Ni 75%"}, {"frequency_cm-1": 124, "symmetry": "Ag", "kinetic_energy_and_motion": "Pt 92%"}, {"frequency_cm-1": 152, "symmetry": "Ag", "kinetic_energy_and_motion": "Pt 96%"}, {"frequency_cm-1": 170, "symmetry": "Ag", "kinetic_energy_and_motion": "Pt 44%, Si 37%, Ni 19%"}, {"frequency_cm-1": 184, "symmetry": "Ag", "kinetic_energy_and_motion": "Pt 64%, Ni 24%"}, {"frequency_cm-1": 201, "symmetry": "Ag", "kinetic_energy_and_motion": "Ni 83%"}, {"frequency_cm-1": 216, "symmetry": "Ag", "kinetic_energy_and_motion": "Si 55%, Ni 36%; stretches Ni–Si and Pt–Si"}, {"frequency_cm-1": 278, "symmetry": "Ag", "kinetic_energy_and_motion": "Si 95%; stretches Pt–Si"}, {"frequency_cm-1": 281, "symmetry": "Ag", "kinetic_energy_and_motion": "Si 96%; stretches Ni–Si and Pt–Si"}, {"frequency_cm-1": 286, "symmetry": "Bg", "kinetic_energy_and_motion": "Si 91%; stretches Pt–Si"}, {"frequency_cm-1": 290, "symmetry": "Bg", "kinetic_energy_and_motion": "Si 87%; stretches Ni–Si and Pt–Si"}, {"frequency_cm-1": 305, "symmetry": "Bg", "kinetic_energy_and_motion": "Si 97%; stretches Pt–Si"}, {"frequency_cm-1": 319, "symmetry": "Ag", "kinetic_energy_and_motion": "Si 94%; stretches Pt–Si"}, {"frequency_cm-1": 320, "symmetry": "Bg", "kinetic_energy_and_motion": "Si 92%; stretches Pt–Si"}, {"frequency_cm-1": 345, "symmetry": "Ag", "kinetic_energy_and_motion": "Si 94%; stretches Pt–Si"}, {"frequency_cm-1": 359, "symmetry": "Ag", "kinetic_energy_and_motion": "Si 93%; stretches Pt–Si"}, {"frequency_cm-1": 403, "symmetry": "Ag", "kinetic_energy_and_motion": "Si 97%; stretches Pt–Si"}, {"frequency_cm-1": 438, "symmetry": "Ag", "kinetic_energy_and_motion": "Si 96%; stretches Pt–Si"}], "optical_modes_by_where_symmetry_allows_them": {"Raman": "16Ag + 8Bg", "infrared": "7Au + 14Bu"}}, "ground_state": {"method": "r²SCAN", "program": "dft", "energy_above_hull_meV_per_atom": 5, "magnetic_order": "none"}, "notes_on_the_results": {"notes": ["In r²SCAN the crystal has no gap, so any laser would be in resonance.", "A separate calculation of its harmonic spectrum, by frozen waves, found no imaginary mode at its own wavevectors."]}, "run_times": {"this_property": ["r²SCAN DFPT Γ-point phonons with their ground state (16 atoms, 360 k-points): 68 min on 16 vCPUs (AMD EPYC)."]}}